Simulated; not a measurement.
{"formula": "OsGe2", "space_group": "C2/m", "property": "relaxed structure and ground state", "method": {"name": "PBEsol", "program": "dft", "in_general": "The crystal is relaxed with density functional theory in a plane-wave PAW code, using PBEsol, a GGA functional, with spin. DFT starts from a learned potential's guess (PET-MAD or PET-OMat) where that lies near the starting structure, and from the starting structure too where the guess goes far. A few collinear magnetic orders are tried wherever a moment survives, and the relaxation keeps the starting symmetry unless such an order lowers it. All this is at 0 K, for perfectly ordered crystals, without zero-point energy, spin–orbit coupling, a Hubbard U or long-range dispersion forces."}, "values": {"volume_Å3_per_atom": 15.51, "density_g_per_cm3": 11.98, "formation_energy_eV_per_atom": -0.132, "band_gap_eV": 0.0, "magnetic_order": "none"}, "structure": {"cell": {"a": 8.997, "b": 3.089, "c": 7.666, "beta": 119.15}, "sites": [["Os", "4i", 0.1536, 0, 0.2], ["Ge", "4i", 0.1437, 0, 0.532], ["Ge", "4i", 0.3985, 0, 0.1116]], "relaxed_in": "PBEsol", "starting_structure": "a calculated one from the Materials Project", "before_relaxation": {"space_group": "C2/m", "cell": {"a": 9.001, "b": 3.114, "c": 7.716, "beta": 119.21}, "sites": [["Os", "4i", 0.1547, 0, 0.2014], ["Ge", "4i", 0.1439, 0, 0.532], ["Ge", "4i", 0.3987, 0, 0.1086]]}}, "notes_on_the_results": {"notes": ["Relaxed OsGe₂: space group C2/m, 6 atoms in the primitive cell, 15.51 Å³ per atom, 11.98 g/cm³", "Neighbours: Os has 8 Ge at 2.51 to 2.69 Å and 3 Os (1 at 2.96 and 2 at 3.09 Å). Ge1 has 3 Ge (1 at 2.39 and 2 at 2.68 Å) and 3 Os (2 at 2.51 and 1 at 2.59 Å). Ge2 has 5 Os (2 at 2.57, 1 at 2.60 and 2 at 2.69 Å) and 2 Ge at 2.83 Å.", "Formation energy: −0.132 eV per atom, from hcp Os (space group P6_3/mmc) and Ge (space group Fd-3m).", "Magnetism: no moments. No lower state came from starting with parallel spins.", "Band gap (PBEsol): none, as the valence and conduction bands overlap, by at least 0.22 eV. The density of states at the Fermi level, averaged over about 0.1 eV, is 0.15 per eV per atom."]}, "run_times": {"this_calculation": ["PBEsol single point, 5 runs (6 atoms): from 5 s (400 k-points, light settings) to 11 s (1,080 k-points) on 4 vCPUs (AMD EPYC), summing to 38 s.", "PBEsol relaxation (6 atoms, 450 k-points, 7 steps): 13 s on 4 vCPUs (AMD EPYC).", "PBEsol single point with band energies, 2 runs (6 atoms, 525 k-points): 8 s (bands at 637 k-points) and 26 s (bands at 2,243 k-points) on 16 vCPUs (Intel Xeon).", "PBEsol single point with band energies, 2 runs (6 atoms, 525 k-points): 6 s (bands at 23 k-points) and 6 s (bands at 15 k-points) on 4 vCPUs (AMD EPYC).", "Together these used 13 vCPU-minutes."]}}